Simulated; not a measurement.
{"film": "RuAl", "face": "RuAl(110)", "precursor": "Ru(acac)3", "co_reactants": ["Al(CH3)3", "H2"], "abbreviations": {"Hacac": "acetylacetone (enol), C5H8O2", "acac": "acetylacetonate, C5H7O2"}, "about": "A calculated cycle of thermal atomic layer deposition (ALD), in growth on one face of the film itself, so it says nothing of nucleation on another material. Its values are calculated, and use a measurement only where they say so. The precursor and the process may never have been tried, and volatility wasn't calculated. * marks an adsorbed species, (g) a gas and (s) a solid. Formulas show which atoms are joined, and no multiple bonds.", "caveat": "In rev-vdW-DF2's tests of this slab with Cl, CO and an adatom, a finer k-mesh than the energies' moved an energy of adsorption by up to 0.007 eV (0.4%), a wider cell (where the site was the same) by 0.01 eV (0.6%), and more held layers by 0.05 eV (2.7%), where the percentages are of those energies' mean size. The clean slab has no moment in rev-vdW-DF2, but r²SCAN+rVV10 has a magnetic state that is 1 meV an atom lower, which isn't used.", "series": ["Thermal ALD on RuAl(110) with Al(CH3)3 and then H2, in which the metal's precursor changes", "Thermal ALD on RuAl(110) from Ru(acac)3, in which the co-reactant changes", "Thermal ALD from Ru(acac)3 and Al(CH3)3 and then H2, in which the film or its face changes"], "conditions": "Ru(acac)3 at 10 Pa for 2 s, then Al(CH3)3 at 100 Pa for 10 s, then H2 at 100 Pa for 10 s, each followed by 5 s in vacuum. Single Al(CH3)3 units are in equilibrium with larger molecules, which are taken to land as such units with no barrier.", "method": {"slab": "The slab was cut from the crystal at rev-vdW-DF2's lattice (a = 2.993 Å), and is 6.3 Å thick, with its lowest 50% of atoms held and Al and Ru outermost. In rev-vdW-DF2 its surface energy is 42% above that of the lowest face that was tried, (100), at chemical potentials midway between those of the film's equilibria with its two neighbouring solids.", "dft": "Plane-wave PAW DFT in our DFT code. Each adsorbed fragment and each step was calculated alone on a slab about 11 to 14 Å wide. Learned potentials proposed poses and paths, and rev-vdW-DF2 gave the structures and the adsorbates' harmonic vibrations. r²SCAN+rVV10, optB88-vdW and RPBE are single points on those. optB88-vdW is close kin to rev-vdW-DF2, so their agreement shows little. RPBE has no dispersion, and can leave a molecule unbound on those structures, which acts as a false barrier to its landing, so its kinetics means little for bulky precursors.", "network": "The steps were listed by rule: the loss of each ligand, the scissions of small fragments, chosen transfers of H and of ligands, and the ways to volatile products. A step outside that list may be faster. A metal complex or silane that any of our cycles doses is taken only in the pose in which it lands, even where a step makes it on the face. Some have a form that is lower by 0.2 to about 2 eV, so such a step can be far too slow. A larger ligand breaks down only by the one or two routes that a rough search with the learned potential PET-MAD found easiest, and takes H in one order. That choice matters: for one Ru precursor, adding other cycles' carbon fragments cut the growth 7 to 600 times, and the precursor's own deposition thousands of times. The co-reactant by itself runs on all this cycle's steps, which depend on the precursor's ligands, so its own deposit, and whether growth counts as self-limited, can differ greatly between cycles on one face.", "rates": "Harmonic transition-state theory, on the adsorbates' own modes less a saddle's lowest, with those under 50 cm⁻¹ raised to that, and ideal gases with their full entropy. There's no tunnelling, and equivalent paths count once. Diffusion and a molecule's landing in its adsorbed state are assumed to have no barrier. An atom joins or leaves a solid, with no barrier, as a bare adatom. On a flat face a lone one usually lies well above the solid, so the last ligand may leave more easily at a real step or island. A metal atom can also do so with one of the face's O, as at a kink, and in a further run with one halogen. Either can give etching, which may or may not be real. Where DFT's layers of a compound film's own elements, or of Al or Zn, gather into islands, atoms also pass straight between those and the solids, which can speed etching as well as growth, though a step's values are a lone adatom's. Other atoms first have to leave theirs.", "simulation": "Our own mean-field rate equations, with 15 sites a nm² and nothing fitted to measurements, ran from the clean face for up to 100 cycles. Residues can go on building up for thousands, so even a growth that isn't marked as still changing may later fall, or stop. By-products never return, one with a metal, Si or B but no C or H leaves no faster than its vapour pressure in that functional allows (where it isn't also a reactant, and the calculated solids and 100 Pa of O2 can make it up; RPBE's is often many powers of ten above the others', and can give false etching), and the face keeps its structure. In a cycle, residues stay on top and block the face, and a solid that their chemical potentials favour is only noted. The precursor was also run by itself, on the steps that all its cycles on this face share, and once more with its metal's carbides, nitrides, oxides and phosphides free to grow and one atomic layer of the film within reach. Any carbon of its own can also become graphite, with no barrier, in a third such run, and in no other. In those three its own O, and its N except on a nitride, are crowded as its other fragments are. No other solid has a surface of its own, so the model can miss the growth of an oxide that ends a real window. The cycles ended sooner only where they repeated exactly, or were very slow to integrate. Any others are marked as still changing if their deposit varied by over 5% plus 0.005 atoms a nm² in the last 30, unless they swing. A swing's mean can depend on the time steps. The metal and each calculated compound of the film's two elements can grow, with no barrier to nucleation or to mixing, though a bare metal atom reaches a compound only through its pure solid, and one atomic layer of the earlier film can react in each cycle, or in the whole of a reactant's run by itself. Many windows rest on that depth. Bare foreign adatoms that are under 1e-20 a site name no solid, unless the face also holds islands of them, or bare carbon chains.", "crowding": "A fragment's binding weakens as in DFT's layers of it, or of one with the same two or more atoms other than H, and steeply beyond the densest, which a small cell can make too sharp for a large ligand. Any other, and NH3, is raised by the layer's spreading pressure times its van der Waals footprint, and if it's volatile by at most its binding. Any attraction in DFT's layers is left out, unless single atoms gather into islands. A gas with a calculated vapour pressure counts as volatile above 1e-4 Pa, a sharp switch that can itself start or stop the growth. Only this cycle's own layers lend their curves, so another cycle on this face may crowd the same fragment differently. A molecule that may lie on top of the layer takes almost no room, so one that evaporates slowly can pile up past a layer. A metal complex's saddle is raised as its reactants are, and any other by the mean of its two sides. There are no hydrogen bonds between unlike species, so NH3 and H2O are hindered too much. In 5678 of our rev-vdW-DF2 calculations of a fragment or a saddle in a layer of another, made after this rule was chosen, the mean rise was 0.52 eV, and 0.80 eV by this rule, whose mean error was 0.50 eV (77% of the rises' mean size). 40% of those layers were of O, CO, Cl or F, and 75% on pure metals. A full layer can jam, since a step's products need their whole size in it, which can give a false lack of growth. Growth can be very sensitive to those sizes: making one residue 7% smaller cut one cycle's a hundredfold, and giving fragments that differ only in H their own sizes, in place of one, moved some onsets by over 200 K, in several functionals alike. The model also assumes that H crowds only H, that bare metal atoms crowd only each other, that a co-reactant's own O, N, halogen, Si, B, Al or Zn species crowd only each other (but for O beside a halide or oxide precursor), and that all the rest crowd each other. In DFT's layers those groups do crowd each other. The assumption stands in for a real layer's defects and for reactions on top of it, so the groups' amounts can add up to more than a real face holds. One further run has a single group. Where a layer was calculated in two cells, and its lone fragment binds more strongly in the wider one than in the narrower, that gain is left out, as is any smaller repulsion."}, "checks_against_measurements": ["This model missed our pass mark against published processes (70% of each outcome right, and temperatures within 50 K, better than guessing their median and 75% in order). So did an earlier version, whose cases guided its changes. It ran at its own doses, on flat faces, and is fitted to no case, but wasn't built blind to any. Growth counted, self-limited or not, at any temperature that the paper tried, unless one foreign solid stayed favoured. The figures are rev-vdW-DF2's. Its new cases are too few for a pass. Of 6 processes that grew the metal, it grew it in 3, but all of those are just old cases with one more dose. In 6 that grew an oxide or a nitride, it grew no metal, but nothing else either. For 7 precursors, its temperatures of decomposition were a mean 219 K from the published ones (42% of the absolute temperature; +162 K with its sign), or 120 K (23%; +40 K) if their carbon can become graphite, against 85 K for guessing their median. Many of the published ones are only upper bounds, and one is disputed. On the old cases, which are no test of the changes, it grew the metal in 19 of the 24 that did (RPBE in 4, and rev-vdW-DF2 in 2 if every adsorbate crowds every other), and wrongly in 3 of the 11 that didn't. It was off by 78 K (16%; +58 K) in 18 lowest reported temperatures of growth, against 47 K for guessing, and by 267 K (50%; +255 K) in 8 of decomposition, or 126 K (24%; +37 K) with graphite, against 86 K. Temperatures outside 50 to 650 °C count as those ends, and without graphite 9 of the 15 precursors didn't decompose below 650 °C. Most of the processes that grew the metal burn the ligands of Ru, Rh or Ir, and none confirms the model's growth from a chloride, or of a silicide or an aluminide.", "The model also missed our pass mark on published processes for Co, Cu, Ni, Pt, W and four nitrides, with no silicide or aluminide among them. They were listed beforehand, but the model was then changed after runs on closely related cycles, and a few weren't calculated. In rev-vdW-DF2 it grew the metal in 13 of 15 that did (7 if every adsorbate crowds every other, and 4 in RPBE), though two of those were only a Cu precursor's own decomposition. The count stayed at 13 until more of nitrogen's steps were added, which made it 14, but that came after these results had been seen, so the gain is no test. It grew the metal in just 2 of 12 more that had been set aside as poorer tests. It grew a conducting nitride in 2 of 10 that did, and only from 450 °C. Of 28 that gave an oxide, another nitride or nothing, it wrongly grew the conductor in 11 (4 with that crowding), and nothing in 14. With O₂ or O₃ as the only co-reactant, all 12 processes of Co, Cu, Ni and W really gave oxides, but it gave the metal in 7. It was off by a mean 122 K (23% of the absolute temperature; +89 K with its sign) in 11 lowest reported temperatures of growth, most of all on the nitrides, against 79 K for guessing their median. In 11 temperatures of decomposition, many only bounds and none on Cu or Ni, it was off by 264 K (51%; +264 K), or 135 K (26%; +84 K) with graphite, against 66 K. Those figures count as 650 °C the 2 that didn't grow below that, and the 7 that didn't decompose (1 with graphite).", "Against the tabulated enthalpies of 26 whole reactions of 12 precursors (halides, carbonyls and RuO₄), for each molecule of precursor, the mean absolute error was 1.57 eV (47% of the mean size) in rev-vdW-DF2, 1.59 (47%) in r²SCAN+rVV10, 1.94 (57%) in optB88-vdW and 1.76 (52%) in RPBE. Every one was too far uphill in every method, so the methods' spread doesn't show this error. VASP repeated three of them in all but RPBE, and was a further 0.05 to 0.36 eV uphill (2% to 13% of the error). In rev-vdW-DF2, 93 differences between them of over 0.3 eV (5.1 on average) were 15% off, and 95% had the right sign. So rev-vdW-DF2 missed our pass mark (0.5 eV and 15%). For 3 that burn two precursors' ligands, the mean absolute error was 5.53 eV (8.9% of the mean size) in rev-vdW-DF2, 4.46 (7.1%) in r²SCAN+rVV10, 5.67 (9.1%) in optB88-vdW and 4.88 (7.8%) in RPBE. So rev-vdW-DF2 missed our pass mark (the same).", "Against 15 barriers of small molecules on Ru, Rh, Ir and NiAl, derived from measurements (three are those of functionals that match molecular beams, one of them RPBE), the mean absolute error was 0.41 eV (46% of the mean size) in rev-vdW-DF2, 0.50 (55%) in r²SCAN+rVV10, 0.35 (39%) in optB88-vdW and 0.16 (18%) in RPBE. On average rev-vdW-DF2 put the 7 from the gas 0.56 eV (77%) too low, the 5 splittings on the surface 0.29 eV (31%) too low and the 3 recombinations 0.28 eV (22%) too high. In rev-vdW-DF2, 29 differences between them of over 0.2 eV (0.87 on average) were 58% off, and 86% had the right sign. So rev-vdW-DF2 missed our pass mark (0.2 eV and 25%, with differences under 50% off and 85% right in sign). RPBE met it. Trends between faces are barely tested. No measured case had a halogen, a precursor or a large ligand, or was on Mo or a silicide.", "Against 9 binding energies of H, O and small molecules on Ru, Rh and Ir, derived from measurements, the mean absolute error was 0.33 eV (29% of the mean size) in rev-vdW-DF2, 0.49 (43%) in r²SCAN+rVV10, 0.33 (29%) in optB88-vdW and 0.29 (25%) in RPBE. In rev-vdW-DF2, all of them were too strong. RPBE's error is mostly that of NH₃ and two alkanes, which it binds too weakly or not at all. In rev-vdW-DF2, 7 differences between them of over 0.2 eV (0.61 on average) were 25% off, and 100% had the right sign. So rev-vdW-DF2 missed our pass mark (0.2 eV and 25%, with differences under 50% off and 85% right in sign). Trends between faces are barely tested. No measured case had a halogen, a precursor or a large ligand, or was on Mo or a compound."], "this_network": {"fragments": 110, "steps": {"with a saddle": 141, "with no saddle on their lowest proposed path": 3, "with an estimated top": 4, "dropped, since a fragment of theirs falls apart by itself": 1}, "layers": 14}, "how_steps_are_given": "Each functional's list is the reaction energy and the barrier (electronic, in eV), and log10 of the rate constant per second at 200, 300 and 400 °C. All are for the bare face, and count from reactants that lie apart, so crowding changes them. A rate is the constant times each reactant's coverage, and a landing's is for one site at its dose's pressure. The bonds and the prefactor are rev-vdW-DF2's, and the prefactor goes with the electronic barrier at 300 °C. The lists of fastest steps rank only scissions, chosen transfers and desorption, and not additions or most other reverse steps, which may be faster.", "cycle": {"simulation": "rev-vdW-DF2's at 350 °C", "outcome": "self-limited growth, off the film's composition, with solid Al2O3 favoured; a dose converts or removes nearly all of the main solid within reach, so the amounts may depend on that assumed depth", "its last cycle's balance for each Ru atom, to two figures, without traces but with side reactions, which an endless supply of gas can make huge": "Ru(acac)3(g) + 1.6 Al(CH3)3(g) + 1.7 H2(g) → 0.41 Ru2Al3(s) + 0.15 RuAl2(s) + 0.42 CH3CHCH2(g) + 0.62 CHCCCH(g) + 1.1 C2H4(g) + 0.086 C2H2(g) + 5.9 CO(g) + 0.14 CH3(g) + 7.4 CH4(g)", "doubt": "For its gases to leave at 350 °C, the model's crowding has to weaken their binding: CHCCCH's by at least 1.7 eV. On a real face they may stay, or react in another way.", "route": "One closed route along that cycle's net flows, for one unit of Ru2Al3. Others run beside it, so its net reaction needn't be the balance.", "net": {"reaction": "2 Ru(acac)3(g) + 3 Al(CH3)3(g) + 39/2 H2(g) → Ru2Al3(s) + 12 CO(g) + 27 CH4(g)", "electronic energy, and free energy at 200, 300 and 400 °C with each gas at 1 bar, in eV": {"rev-vdW-DF2": [-10.49, -19.7, -21.92, -24.03], "r²SCAN+rVV10": [-11.3, -20.51, -22.73, -24.84], "optB88-vdW": [-10.16, -19.37, -21.59, -23.7], "RPBE": [-17.0, -26.21, -28.43, -30.54]}, "agreement": "The functionals agree on the sign at 300 °C, where they differ by up to 6.84 eV, or 29% of its mean size.", "by_other_methods": {"about": "Enthalpy at 298 K, partly from measurement. The gases and the solid's free atoms are in each method, in Gaussians, with rev-vdW-DF2's vibrations. The atoms condense by their elements' measured enthalpies of sublimation (CRC Handbook, 2000), and a compound forms from its elements in rev-vdW-DF2. It has no spin–orbit coupling, whose lowering of a heavy atom would put deposition further downhill. No rate or simulation uses it. Against the tabulated enthalpies of 12 reductions of gaseous halides and oxides by H₂, the mean absolute error was 0.46 eV (20% of the mean size) in ωB97M-V, 0.55 (23%) in ωB97M(2) and 0.35 (15%) in CCSD(T). So ωB97M-V missed our pass mark (0.5 eV and 15%). On the 26 reactions by which the slabs' methods were checked, the mean absolute error was 0.72 eV (21% of the mean size) in ωB97M-V, 0.85 (25%) in ωB97M(2) and 0.32 (9.4%) in CCSD(T). On the 3 that burn ligands, the mean absolute error was 1.68 eV (2.7% of the mean size) in ωB97M-V, 1.68 (2.7%) in ωB97M(2) and 0.32 (2.1%) in CCSD(T) (on the 1 that gave a value). No scored case had Rh or Ir.", "enthalpy_at_25_°C_eV": {"ωB97M-V": -14.4, "ωB97M(2)": -14.38}}}, "doses": [{"dose": "Ru(acac)3", "sum": "2 Ru(acac)3(g) + 4 Al* + 4 C* → 2 RuAl(s) + 2 Al(acac)* + 4 CCCC* + 8 CO(g) + 14 H2(g)", "steps": [{"step": "Ru(acac)3(g) → Ru(acac)3*", "times": "2", "rev-vdW-DF2": [-3.98, 0.0, 3.6, 3.6, 3.5], "r²SCAN+rVV10": [-4.4, 0.0, 3.6, 3.6, 3.5], "optB88-vdW": [-4.01, 0.0, 3.6, 3.6, 3.5], "RPBE": [0.01, 0.01, -5.8, -5.8, -5.7]}, {"step": "Ru(acac)3* → Ru(acac)2* + acac*", "times": "2", "rev-vdW-DF2": [-1.2, 0.38, 8.3, 9.0, 9.5], "r²SCAN+rVV10": [-1.26, 0.37, 8.4, 9.1, 9.6], "optB88-vdW": [-0.9, 0.5, 6.9, 7.9, 8.5], "RPBE": [-0.43, 0.23, 9.8, 10.2, 10.6], "bonds_at_the_saddle": "Ru–O 3.01 Å", "log10_prefactor": 12.3}, {"step": "Ru(acac)2* → Ru(CH3C(O)CHC(CH2)O)(acac)* + H*", "times": "2", "rev-vdW-DF2": [-0.44, 0.66, 9.2, 10.3, 11.1], "r²SCAN+rVV10": [-0.42, 0.66, 9.2, 10.3, 11.1], "optB88-vdW": [-0.51, 0.58, 10.1, 11.0, 11.7], "RPBE": [-1.0, 0.08, 13.0, 13.1, 13.1], "bonds_at_the_saddle": "C–H 1.44 Å", "log10_prefactor": 16.1}, {"step": "Ru(CH3C(O)CHC(CH2)O)(acac)* → Ru(acac)* + CH3C(O)CHC(CH2)O*", "times": "2", "rev-vdW-DF2": [0.06, 0.71, 5.4, 6.8, 7.7], "r²SCAN+rVV10": [0.02, 0.62, 6.4, 7.6, 8.4], "optB88-vdW": [0.19, 0.72, 5.3, 6.7, 7.6], "RPBE": [0.53, 0.56, 6.8, 7.8, 8.6], "bonds_at_the_saddle": "Ru–O 2.92 Å", "log10_prefactor": 13.0}, {"step": "Ru(acac)* → Ru(CH3C(O)CHC(CH2)O)* + H*", "times": "2", "rev-vdW-DF2": [-0.5, 0.27, 11.1, 11.3, 11.5], "r²SCAN+rVV10": [-0.69, 0.17, 12.1, 12.1, 12.2], "optB88-vdW": [-0.34, 0.36, 10.1, 10.5, 10.8], "RPBE": [-0.29, 0.46, 9.0, 9.6, 10.0], "bonds_at_the_saddle": "C–H 1.44 Å", "log10_prefactor": 13.6}, {"step": "Ru(CH3C(O)CHC(CH2)O)* → Ru* + CH3C(O)CHC(CH2)O*", "times": "2", "rev-vdW-DF2": [0.28, 0.7, 5.6, 6.9, 7.9], "r²SCAN+rVV10": [0.34, 0.7, 5.5, 6.9, 7.8], "optB88-vdW": [0.21, 0.61, 6.5, 7.7, 8.5], "RPBE": [0.36, 0.79, 4.6, 6.1, 7.2], "bonds_at_the_saddle": "Ru–O 2.33 Å", "log10_prefactor": 13.1}, {"step": "Al* + acac* → Al(acac)*", "times": "2", "note": "Its top is the highest of several saddles.", "rev-vdW-DF2": [-0.43, 0.76, 5.5, 6.9, 7.9], "r²SCAN+rVV10": [-0.45, 0.84, 4.6, 6.2, 7.2], "optB88-vdW": [-0.59, 0.73, 5.8, 7.1, 8.1], "RPBE": [-1.57, 0.79, 5.2, 6.7, 7.7], "bonds_at_the_saddle": "Al–O 2.69 Å", "log10_prefactor": 13.6}, {"step": "CH3C(O)CHC(CH2)O* → CH2C(O)CHC(CH2)O* + H*", "times": "4", "rev-vdW-DF2": [-0.16, 0.41, 9.8, 10.3, 10.7], "r²SCAN+rVV10": [-0.25, 0.29, 11.1, 11.4, 11.6], "optB88-vdW": [-0.07, 0.53, 8.6, 9.3, 9.8], "RPBE": [0.04, 0.47, 9.2, 9.8, 10.2], "bonds_at_the_saddle": "C–H 1.42 Å", "log10_prefactor": 13.9}, {"step": "CH2C(O)CHC(CH2)O* → CH2C(O)CHC(CH)O* + H*", "times": "4", "rev-vdW-DF2": [-0.18, 0.29, 11.3, 11.6, 11.8], "r²SCAN+rVV10": [-0.35, 0.21, 12.2, 12.4, 12.5], "optB88-vdW": [-0.13, 0.35, 10.6, 11.1, 11.4], "RPBE": [-0.26, 0.22, 12.1, 12.3, 12.4], "bonds_at_the_saddle": "C–H 1.61 Å", "log10_prefactor": 14.2}, {"step": "CH2C(O)CHC(CH)O* → CH2CCHC(CH)O* + O*", "times": "4", "rev-vdW-DF2": [-0.4, 0.85, 4.6, 6.1, 7.1], "r²SCAN+rVV10": [-0.44, 0.8, 5.2, 6.5, 7.5], "optB88-vdW": [-0.42, 0.88, 4.3, 5.8, 6.9], "RPBE": [-0.23, 0.94, 3.6, 5.2, 6.4], "bonds_at_the_saddle": "C–O 1.91 Å", "log10_prefactor": 13.5}, {"step": "CH2CCHC(CH)O* → CH2CCHCO* + CH*", "times": "4", "rev-vdW-DF2": [-0.32, 0.49, 8.3, 9.2, 9.8], "r²SCAN+rVV10": [-0.53, 0.4, 9.3, 10.0, 10.5], "optB88-vdW": [-0.2, 0.56, 7.6, 8.6, 9.3], "RPBE": [-0.36, 0.5, 8.3, 9.1, 9.8], "bonds_at_the_saddle": "C–C 1.99 Å", "log10_prefactor": 13.5}, {"step": "CH2CCHCO* → CHCCHCO* + H*", "times": "4", "rev-vdW-DF2": [-0.62, 0.08, 13.0, 13.0, 13.1], "r²SCAN+rVV10": [-0.71, 0.07, 13.0, 13.1, 13.1], "optB88-vdW": [-0.58, 0.12, 12.5, 12.6, 12.7], "RPBE": [-0.58, 0.1, 12.7, 12.8, 12.9], "bonds_at_the_saddle": "C–H 1.47 Å", "log10_prefactor": 13.7}, {"step": "CHCCHCO* → CHCCH* + CO*", "times": "4", "rev-vdW-DF2": [-0.19, 0.71, 6.3, 7.6, 8.5], "r²SCAN+rVV10": [-0.2, 0.75, 5.9, 7.3, 8.2], "optB88-vdW": [-0.2, 0.71, 6.3, 7.6, 8.5], "RPBE": [-0.5, 0.47, 8.9, 9.7, 10.3], "bonds_at_the_saddle": "C–C 1.81 Å", "log10_prefactor": 13.9}, {"step": "CHCCH* → CHCC* + H*", "times": "4", "rev-vdW-DF2": [-0.28, 0.6, 8.1, 9.0, 9.7], "r²SCAN+rVV10": [-0.42, 0.56, 8.5, 9.4, 10.0], "optB88-vdW": [-0.26, 0.63, 7.8, 8.8, 9.5], "RPBE": [-0.22, 0.66, 7.4, 8.5, 9.3], "bonds_at_the_saddle": "C–H 1.53 Å", "log10_prefactor": 14.3}, {"step": "CHCC* → CCC* + H*", "times": "4", "rev-vdW-DF2": [0.17, 0.91, 4.9, 6.4, 7.4], "r²SCAN+rVV10": [0.06, 0.89, 5.1, 6.6, 7.6], "optB88-vdW": [0.23, 0.98, 4.1, 5.7, 6.9], "RPBE": [0.24, 0.98, 4.1, 5.8, 6.9], "bonds_at_the_saddle": "C–H 1.55 Å", "log10_prefactor": 14.4}, {"step": "CH* → C* + H*", "times": "4", "rev-vdW-DF2": [-0.02, 0.95, 4.3, 5.9, 7.0], "r²SCAN+rVV10": [-0.11, 0.96, 4.2, 5.8, 6.9], "optB88-vdW": [0.02, 1.0, 3.8, 5.5, 6.6], "RPBE": [0.03, 1.01, 3.7, 5.4, 6.6], "bonds_at_the_saddle": "C–H 1.61 Å", "log10_prefactor": 14.3}, {"step": "CCC* + C* → CCCC*", "times": "4", "rev-vdW-DF2": [0.07, 1.35, -1.5, 1.0, 2.8], "r²SCAN+rVV10": [0.18, 1.47, -2.8, 0.0, 1.9], "optB88-vdW": [0.06, 1.36, -1.6, 0.9, 2.7], "RPBE": [0.12, 1.35, -1.5, 1.0, 2.8], "bonds_at_the_saddle": "C–C 1.96 Å", "log10_prefactor": 12.9}, {"step": "C* + O* → CO*", "times": "4", "rev-vdW-DF2": [0.01, 1.74, -5.5, -2.3, 0.0], "r²SCAN+rVV10": [0.24, 1.99, -8.2, -4.5, -1.9], "optB88-vdW": [-0.01, 1.74, -5.5, -2.3, 0.0], "RPBE": [-0.45, 1.68, -4.8, -1.7, 0.5], "bonds_at_the_saddle": "C–O 1.71 Å", "log10_prefactor": 13.0}, {"step": "CO* → CO(g)", "times": "8", "rev-vdW-DF2": [2.26, 2.26, -7.7, -3.7, -0.9], "r²SCAN+rVV10": [2.42, 2.42, -9.4, -5.1, -2.1], "optB88-vdW": [2.2, 2.2, -7.1, -3.2, -0.5], "RPBE": [1.9, 1.9, -3.9, -0.5, 1.8], "log10_prefactor": 16.2}, {"step": "2 H* → H2*, with no saddle by assumption", "times": "14", "note": "Many starts of H2* fell apart as they relaxed on the learned potential PET-MAD, so the simulation lets it split and rejoin with no saddle, beside any path that has one. DFT didn't test that.", "reaction_energy_eV": {"rev-vdW-DF2": 0.52, "r²SCAN+rVV10": 0.66, "optB88-vdW": 0.5, "RPBE": 0.49}}, {"step": "H2* → H2(g)", "times": "14", "rev-vdW-DF2": [0.78, 0.78, 6.4, 7.8, 8.7], "r²SCAN+rVV10": [0.94, 0.94, 4.7, 6.4, 7.5], "optB88-vdW": [0.69, 0.69, 7.4, 8.6, 9.4], "RPBE": [0.56, 0.56, 8.7, 9.7, 10.4], "log10_prefactor": 14.7}, {"step": "Ru* → Ru(s)", "times": "2", "reaction_energy_eV": {"rev-vdW-DF2": -1.53, "r²SCAN+rVV10": -1.58, "optB88-vdW": -1.46, "RPBE": -1.42}}, {"step": "Ru(s) + Al* → RuAl(s)", "times": "2", "reaction_energy_eV": {"rev-vdW-DF2": -0.38, "r²SCAN+rVV10": -0.54, "optB88-vdW": -0.37, "RPBE": -0.63}}]}, {"dose": "Al(CH3)3", "sum": "3 Al(CH3)3(g) → 3 Al(CH3)* + 3/2 CCCC* + 9 H2(g)", "steps": [{"step": "Al(CH3)3(g) → Al(CH3)3*", "times": "3", "rev-vdW-DF2": [-1.85, 0.0, 5.0, 4.9, 4.9], "r²SCAN+rVV10": [-2.16, 0.0, 5.0, 4.9, 4.9], "optB88-vdW": [-1.77, 0.0, 5.0, 4.9, 4.9], "RPBE": [-0.73, 0.0, 5.0, 4.9, 4.8]}, {"step": "Al(CH3)3* → Al(CH3)2* + CH3*", "times": "3", "note": "In DFT further bonds parted beyond its top.", "rev-vdW-DF2": [-0.37, 0.09, 11.5, 11.6, 11.7], "r²SCAN+rVV10": [-0.41, 0.11, 11.2, 11.4, 11.5], "optB88-vdW": [-0.26, 0.11, 11.2, 11.4, 11.5], "RPBE": [-0.27, 0.11, 11.2, 11.4, 11.5], "bonds_at_the_saddle": "Al–C 2.38 Å", "log10_prefactor": 12.4}, {"step": "Al(CH3)2* → Al(CH3)* + CH3*", "times": "3", "note": "Its lowest proposed path had no saddle. Any further barrier is the height of a pose on that path over the lowest one.", "rev-vdW-DF2": [-0.22, 0.0, 12.2, 12.2, 12.2], "r²SCAN+rVV10": [-0.26, 0.0, 12.2, 12.2, 12.2], "optB88-vdW": [-0.15, 0.0, 12.2, 12.2, 12.2], "RPBE": [-0.13, 0.0, 12.2, 12.2, 12.2], "log10_prefactor": 12.2}, {"step": "CH3* → CH2* + H*", "times": "6", "rev-vdW-DF2": [-0.27, 0.3, 10.8, 11.2, 11.5], "r²SCAN+rVV10": [-0.37, 0.31, 10.6, 11.1, 11.4], "optB88-vdW": [-0.24, 0.33, 10.4, 10.9, 11.2], "RPBE": [-0.24, 0.32, 10.6, 11.1, 11.4], "bonds_at_the_saddle": "C–H 1.59 Å", "log10_prefactor": 13.8}, {"step": "CH2* → CH* + H*", "times": "6", "rev-vdW-DF2": [-0.67, 0.2, 11.9, 12.1, 12.3], "r²SCAN+rVV10": [-0.82, 0.18, 12.1, 12.3, 12.4], "optB88-vdW": [-0.6, 0.26, 11.2, 11.5, 11.8], "RPBE": [-0.61, 0.24, 11.5, 11.7, 12.0], "bonds_at_the_saddle": "C–H 1.40 Å", "log10_prefactor": 13.9}, {"step": "CH* → C* + H*", "times": "6", "values": "as above"}, {"step": "2 C* → C2*", "times": "3/2", "rev-vdW-DF2": [0.73, 1.85, -7.6, -4.2, -1.8], "r²SCAN+rVV10": [0.88, 2.01, -9.4, -5.6, -3.0], "optB88-vdW": [0.63, 1.83, -7.5, -4.1, -1.7], "RPBE": [0.8, 2.12, -10.5, -6.5, -3.8], "bonds_at_the_saddle": "C–C 1.94 Å", "log10_prefactor": 12.0}, {"step": "C2* + C* → CCC*", "times": "3/2", "rev-vdW-DF2": [0.3, 1.3, -0.9, 1.5, 3.2], "r²SCAN+rVV10": [0.37, 1.39, -1.9, 0.7, 2.5], "optB88-vdW": [0.32, 1.32, -1.2, 1.3, 3.0], "RPBE": [0.2, 1.22, -0.1, 2.1, 3.7], "bonds_at_the_saddle": "C–C 1.98 Å", "log10_prefactor": 12.9}, {"step": "CCC* + C* → CCCC*", "times": "3/2", "values": "as above"}, {"step": "2 H* → H2*, with no saddle by assumption", "times": "9", "values": "as above"}, {"step": "H2* → H2(g)", "times": "9", "values": "as above"}]}, {"dose": "H2", "sum": "2 RuAl(s) + 2 Al(acac)* + 3 Al(CH3)* + 11/2 CCCC* + 85/2 H2(g) → Ru2Al3(s) + 4 Al* + 4 CO(g) + 27 CH4(g) + 4 C*", "steps": [{"step": "Al(acac)* → Al* + acac*", "times": "2", "note": "Its top is the highest of several saddles.", "rev-vdW-DF2": [0.43, 1.19, -0.6, 1.4, 2.9], "r²SCAN+rVV10": [0.45, 1.29, -1.7, 0.6, 2.1], "optB88-vdW": [0.59, 1.33, -2.0, 0.3, 1.9], "RPBE": [1.57, 2.36, -13.1, -8.9, -5.9], "bonds_at_the_saddle": "Al–O 2.69 Å", "log10_prefactor": 11.9}, {"step": "acac* → CH3C(O)CHC(CH2)O* + H*", "times": "2", "rev-vdW-DF2": [-0.18, 0.48, 8.9, 9.6, 10.1], "r²SCAN+rVV10": [-0.32, 0.3, 10.8, 11.2, 11.4], "optB88-vdW": [-0.11, 0.57, 7.9, 8.8, 9.4], "RPBE": [-0.02, 0.64, 7.1, 8.1, 8.8], "bonds_at_the_saddle": "C–H 1.52 Å", "log10_prefactor": 13.8}, {"step": "CH3C(O)CHC(CH2)O* → CH2C(O)CHC(CH2)O* + H*", "times": "2", "values": "as above"}, {"step": "CH2C(O)CHC(CH2)O* → CH2C(O)CHC(CH)O* + H*", "times": "2", "values": "as above"}, {"step": "CH2C(O)CHC(CH)O* → CH2CCHC(CH)O* + O*", "times": "2", "values": "as above"}, {"step": "CH2CCHC(CH)O* → CH2CCHCO* + CH*", "times": "2", "values": "as above"}, {"step": "CH2CCHCO* → CHCCHCO* + H*", "times": "2", "values": "as above"}, {"step": "CHCCHCO* → CHCCH* + CO*", "times": "2", "values": "as above"}, {"step": "CCCC* → CCC* + C*", "times": "11/2", "rev-vdW-DF2": [-0.07, 1.28, 0.2, 2.5, 4.1], "r²SCAN+rVV10": [-0.18, 1.29, 0.1, 2.4, 4.1], "optB88-vdW": [-0.06, 1.31, -0.1, 2.2, 3.9], "RPBE": [-0.12, 1.23, 0.7, 2.9, 4.5], "bonds_at_the_saddle": "C–C 1.96 Å", "log10_prefactor": 13.7}, {"step": "CHCCH* → CHCC* + H*", "times": "2", "values": "as above"}, {"step": "CHCC* → CCC* + H*", "times": "2", "values": "as above"}, {"step": "CCC* → C2* + C*", "times": "15/2", "rev-vdW-DF2": [-0.3, 1.0, 2.8, 4.6, 5.9], "r²SCAN+rVV10": [-0.37, 1.02, 2.6, 4.4, 5.7], "optB88-vdW": [-0.32, 1.0, 2.7, 4.6, 5.9], "RPBE": [-0.2, 1.02, 2.6, 4.4, 5.7], "bonds_at_the_saddle": "C–C 1.98 Å", "log10_prefactor": 13.4}, {"step": "H2(g) → H2*", "times": "85/2", "rev-vdW-DF2": [-0.78, 0.0, 5.8, 5.7, 5.7], "r²SCAN+rVV10": [-0.94, 0.0, 5.8, 5.7, 5.7], "optB88-vdW": [-0.69, 0.0, 5.8, 5.7, 5.7], "RPBE": [-0.56, 0.0, 5.8, 5.7, 5.7]}, {"step": "Al(CH3)* → Al* + CH3*", "times": "3", "rev-vdW-DF2": [0.32, 0.88, 2.7, 4.2, 5.3], "r²SCAN+rVV10": [0.33, 0.97, 1.7, 3.4, 4.7], "optB88-vdW": [0.43, 0.94, 2.0, 3.7, 4.9], "RPBE": [0.76, 1.21, -0.9, 1.3, 2.9], "bonds_at_the_saddle": "Al–C 2.45 Å", "log10_prefactor": 12.0}, {"step": "2 RuAl(s) + Al* → Ru2Al3(s)", "reaction_energy_eV": {"rev-vdW-DF2": 0.04, "r²SCAN+rVV10": -0.12, "optB88-vdW": 0.08, "RPBE": -0.21}}, {"step": "H2* → 2 H*, with no saddle by assumption", "times": "85/2", "note": "Many starts of H2* fell apart as they relaxed on the learned potential PET-MAD, so the simulation lets it split and rejoin with no saddle, beside any path that has one. DFT didn't test that.", "reaction_energy_eV": {"rev-vdW-DF2": -0.52, "r²SCAN+rVV10": -0.66, "optB88-vdW": -0.5, "RPBE": -0.49}}, {"step": "C2* + H* → CHC*", "times": "15/2", "rev-vdW-DF2": [-0.3, 0.9, 4.0, 5.7, 6.9], "r²SCAN+rVV10": [-0.21, 0.99, 3.1, 4.9, 6.2], "optB88-vdW": [-0.31, 0.93, 3.7, 5.5, 6.7], "RPBE": [-0.38, 0.82, 4.9, 6.4, 7.5], "bonds_at_the_saddle": "C–H 1.50 Å", "log10_prefactor": 13.6}, {"step": "CHC* + H* → C2H2*", "times": "15/2", "rev-vdW-DF2": [-0.31, 0.96, 3.9, 5.7, 6.9], "r²SCAN+rVV10": [-0.24, 1.09, 2.5, 4.5, 6.0], "optB88-vdW": [-0.33, 0.98, 3.7, 5.5, 6.8], "RPBE": [-0.37, 0.88, 4.7, 6.3, 7.5], "bonds_at_the_saddle": "C–H 1.53 Å", "log10_prefactor": 14.1}, {"step": "C2H2* → 2 CH*", "times": "15/2", "rev-vdW-DF2": [-0.08, 1.3, -0.2, 2.2, 3.8], "r²SCAN+rVV10": [-0.22, 1.3, -0.1, 2.2, 3.9], "optB88-vdW": [-0.03, 1.3, -0.2, 2.2, 3.8], "RPBE": [-0.1, 1.32, -0.3, 2.0, 3.7], "bonds_at_the_saddle": "C–C 2.08 Å", "log10_prefactor": 13.6}, {"step": "C* + H* → CH*", "times": "7", "rev-vdW-DF2": [0.02, 0.97, 2.9, 4.8, 6.0], "r²SCAN+rVV10": [0.11, 1.08, 1.9, 3.9, 5.3], "optB88-vdW": [-0.02, 0.98, 2.9, 4.7, 6.0], "RPBE": [-0.03, 0.98, 2.9, 4.7, 6.0], "bonds_at_the_saddle": "C–H 1.61 Å", "log10_prefactor": 13.3}, {"step": "CH* + H* → CH2*", "times": "24", "rev-vdW-DF2": [0.67, 0.87, 3.7, 5.4, 6.5], "r²SCAN+rVV10": [0.82, 0.99, 2.4, 4.3, 5.6], "optB88-vdW": [0.6, 0.87, 3.8, 5.4, 6.6], "RPBE": [0.61, 0.85, 3.9, 5.6, 6.7], "bonds_at_the_saddle": "C–H 1.40 Å", "log10_prefactor": 13.1}, {"step": "CH2* + H* → CH3*", "times": "24", "rev-vdW-DF2": [0.27, 0.57, 6.8, 8.0, 8.7], "r²SCAN+rVV10": [0.37, 0.68, 5.6, 7.0, 7.9], "optB88-vdW": [0.24, 0.57, 6.8, 8.0, 8.7], "RPBE": [0.24, 0.55, 7.0, 8.1, 8.9], "bonds_at_the_saddle": "C–H 1.59 Å", "log10_prefactor": 13.0}, {"step": "CH3* + H* → CH4*", "times": "27", "rev-vdW-DF2": [0.2, 0.79, 5.4, 7.0, 8.2], "r²SCAN+rVV10": [0.37, 0.97, 3.5, 5.5, 6.8], "optB88-vdW": [0.04, 0.73, 6.1, 7.6, 8.7], "RPBE": [-0.13, 0.62, 7.3, 8.6, 9.5], "bonds_at_the_saddle": "C–H 1.55 Å", "log10_prefactor": 14.0}, {"step": "CH4* → CH4(g)", "times": "27", "rev-vdW-DF2": [0.2, 0.2, 11.3, 11.5, 11.6], "r²SCAN+rVV10": [0.25, 0.25, 10.7, 11.0, 11.2], "optB88-vdW": [0.22, 0.22, 11.0, 11.3, 11.4], "RPBE": [-0.13, 0.0, 13.0, 13.1, 13.1], "log10_prefactor": 13.2}, {"step": "C* + O* → CO*", "times": "2", "values": "as above"}, {"step": "CO* → CO(g)", "times": "4", "values": "as above"}]}]}, "competing_reactions": {"fastest_steps_of_each_reactant_and_ligand": {"Ru(acac)3*": [{"step": "Ru(acac)3* → Ru(CH3C(O)CHC(CH2)O)(acac)2* + H*", "rev-vdW-DF2": [-0.62, 0.32, 10.2, 10.5, 10.8], "r²SCAN+rVV10": [-0.81, 0.26, 10.8, 11.0, 11.2], "optB88-vdW": [-0.34, 0.45, 8.8, 9.4, 9.8], "RPBE": [0.42, 0.62, 6.9, 7.9, 8.5], "bonds_at_the_saddle": "C–H 1.46 Å", "log10_prefactor": 13.3}, {"step": "Ru(acac)3* → Ru(acac)2* + acac*", "values": "as above"}, {"step": "Ru(acac)3* + H* → Ru(acac)2* + Hacac*", "note": "Its top isn't a converged saddle, but is held where a learned potential's was.", "rev-vdW-DF2": [-0.41, 1.5, -1.4, 1.3, 3.1], "r²SCAN+rVV10": [-0.29, 1.6, -2.5, 0.4, 2.4], "optB88-vdW": [-0.1, 1.59, -2.3, 0.5, 2.5], "RPBE": [0.32, 1.9, -5.7, -2.3, 0.1], "log10_prefactor": 14.4}, {"step": "Ru(acac)3* → Ru(acac)3(g)", "rev-vdW-DF2": [3.98, 3.98, -20.1, -12.7, -7.5], "r²SCAN+rVV10": [4.4, 4.4, -24.6, -16.4, -10.6], "optB88-vdW": [4.01, 4.01, -20.4, -12.9, -7.7], "RPBE": [-0.01, 0.0, 13.0, 13.1, 13.1], "log10_prefactor": 22.3}], "Al(CH3)3*": [{"step": "Al(CH3)3* → Al(CH3)2* + CH3*", "values": "as above"}, {"step": "Al(CH3)3* → Al(CH3)3(g)", "rev-vdW-DF2": [1.85, 1.85, -0.7, 2.6, 4.9], "r²SCAN+rVV10": [2.16, 2.16, -4.0, -0.2, 2.5], "optB88-vdW": [1.77, 1.77, 0.2, 3.3, 5.5], "RPBE": [0.73, 0.73, 11.3, 12.5, 13.1], "log10_prefactor": 18.9}], "H2*": [{"step": "H2* → 2 H*", "rev-vdW-DF2": [-0.52, 0.02, 13.0, 13.1, 13.1], "r²SCAN+rVV10": [-0.66, 0.01, 13.0, 13.1, 13.1], "optB88-vdW": [-0.5, 0.03, 13.0, 13.1, 13.1], "RPBE": [-0.49, 0.02, 13.0, 13.1, 13.1], "bonds_at_the_saddle": "H–H 1.18 Å", "log10_prefactor": 13.2}, {"step": "H2* → H2(g)", "values": "as above"}], "acac*": [{"step": "acac* → CH3C(O)CHC(CH2)O* + H*", "values": "as above"}, {"step": "acac* → CH3CCHC(CH3)O* + O*", "rev-vdW-DF2": [-0.51, 0.51, 8.3, 9.1, 9.8], "r²SCAN+rVV10": [-0.71, 0.58, 7.5, 8.5, 9.2], "optB88-vdW": [-0.53, 0.45, 8.9, 9.6, 10.2], "RPBE": [-0.45, 0.55, 7.8, 8.8, 9.5], "bonds_at_the_saddle": "C–O 1.94 Å", "log10_prefactor": 13.6}, {"step": "acac* → CH3C(CH)O* + CH3CO*", "rev-vdW-DF2": [-0.35, 0.74, 6.1, 7.4, 8.3], "r²SCAN+rVV10": [-0.51, 0.77, 5.7, 7.1, 8.1], "optB88-vdW": [-0.3, 0.77, 5.8, 7.1, 8.1], "RPBE": [-0.47, 0.64, 7.1, 8.3, 9.1], "bonds_at_the_saddle": "C–C 1.81 Å", "log10_prefactor": 13.9}], "CH3*": [{"step": "CH3* → CH2* + H*", "values": "as above"}, {"step": "CH3* → CH3(g)", "rev-vdW-DF2": [2.2, 2.2, -6.2, -2.2, 0.5], "r²SCAN+rVV10": [2.17, 2.17, -5.8, -1.9, 0.8], "optB88-vdW": [2.08, 2.08, -4.8, -1.1, 1.5], "RPBE": [1.58, 1.58, 0.4, 3.2, 5.2], "log10_prefactor": 17.1}]}, "the_precursor_alone": {"about": "One dose and purge of the precursor on the clean face at 400 °C, in rev-vdW-DF2's simulation.", "gases_given_off_less_taken_up_per_nm2": {"H2(g)": 19, "CO(g)": 11, "Ru(acac)3(g)": -2.1, "CO2(g)": 0.12}, "left_on_each_nm2": {"CCCC*": 4.0, "Al(acac)*": 0.98, "Al*": 0.15, "CCC*": 0.11, "C*": 0.084}, "one_of_its_routes": "RuAl(s) + Ru(acac)3(g) → 2 Ru(s) + Al(acac)* + 3/2 CCCC* + 4 CO(g) + 7 H2(g)", "steps": [{"step": "Ru(acac)3(g) → Ru(acac)3*", "values": "as above"}, {"step": "Ru(acac)3* → Ru(acac)2* + acac*", "values": "as above"}, {"step": "Ru(acac)2* → Ru(CH3C(O)CHC(CH2)O)(acac)* + H*", "values": "as above"}, {"step": "Ru(CH3C(O)CHC(CH2)O)(acac)* → Ru(acac)* + CH3C(O)CHC(CH2)O*", "values": "as above"}, {"step": "Ru(acac)* → Ru(CH3C(O)CHC(CH2)O)* + H*", "values": "as above"}, {"step": "Ru(CH3C(O)CHC(CH2)O)* → Ru* + CH3C(O)CHC(CH2)O*", "values": "as above"}, {"step": "CH3C(O)CHC(CH2)O* → CH2C(O)CHC(CH2)O* + H*", "times": "2", "values": "as above"}, {"step": "CH2C(O)CHC(CH2)O* → CH2C(O)CHC(CH)O* + H*", "times": "2", "values": "as above"}, {"step": "CH2C(O)CHC(CH)O* → CH2CCHC(CH)O* + O*", "times": "2", "values": "as above"}, {"step": "CH2CCHC(CH)O* → CH2CCHCO* + CH*", "times": "2", "values": "as above"}, {"step": "CH2CCHCO* → CHCCHCO* + H*", "times": "2", "values": "as above"}, {"step": "CHCCHCO* → CHCCH* + CO*", "times": "2", "values": "as above"}, {"step": "CHCCH* → CHCC* + H*", "times": "2", "values": "as above"}, {"step": "CHCC* → CCC* + H*", "times": "2", "values": "as above"}, {"step": "CCC* → C2* + C*", "times": "1/2", "values": "as above"}, {"step": "C2* → 2 C*", "times": "1/2", "rev-vdW-DF2": [-0.73, 1.11, 1.5, 3.5, 4.9], "r²SCAN+rVV10": [-0.88, 1.13, 1.3, 3.4, 4.8], "optB88-vdW": [-0.63, 1.2, 0.5, 2.7, 4.2], "RPBE": [-0.8, 1.32, -0.7, 1.7, 3.4], "bonds_at_the_saddle": "C–C 1.94 Å", "log10_prefactor": 13.3}, {"step": "CH* → C* + H*", "times": "2", "values": "as above"}, {"step": "CCC* + C* → CCCC*", "times": "3/2", "values": "as above"}, {"step": "C* + O* → CO*", "times": "2", "values": "as above"}, {"step": "CO* → CO(g)", "times": "4", "values": "as above"}, {"step": "2 H* → H2*, with no saddle by assumption", "times": "7", "values": "as above"}, {"step": "H2* → H2(g)", "times": "7", "values": "as above"}, {"step": "Ru* → Ru(s)", "values": "as above"}, {"step": "RuAl(s) → Ru(s) + Al*", "reaction_energy_eV": {"rev-vdW-DF2": 0.38, "r²SCAN+rVV10": 0.54, "optB88-vdW": 0.37, "RPBE": 0.63}}, {"step": "Al* + acac* → Al(acac)*", "values": "as above"}]}, "by_thermodynamics": {"about": "Each reactant's most favourable overall reaction by itself or with the film, whatever its rate, among the calculated solids and this network's gases, by rev-vdW-DF2's free energy at 300 °C.", "Ru(acac)3": {"reaction": "4 RuAl(s) + Ru(acac)3(g) → 2 Al2O3(s) + 5 Ru(s) + 39/4 C(s) + 21/4 CH4(g)", "electronic energy, and free energy at 200, 300 and 400 °C with each gas at 1 bar, in eV": {"rev-vdW-DF2": [-19.97, -21.89, -22.2, -22.49], "r²SCAN+rVV10": [-20.81, -22.72, -23.04, -23.33], "optB88-vdW": [-20.87, -22.78, -23.1, -23.39], "RPBE": [-15.9, -17.81, -18.13, -18.42]}, "agreement": "The functionals agree on the sign at 300 °C, where they differ by up to 4.97 eV, or 23% of its mean size."}, "Al(CH3)3": {"reaction": "2 RuAl(s) + Al(CH3)3(g) → Ru2Al3(s) + 3/4 C(s) + 9/4 CH4(g)", "electronic energy, and free energy at 200, 300 and 400 °C with each gas at 1 bar, in eV": {"rev-vdW-DF2": [-2.11, -2.4, -2.47, -2.52], "r²SCAN+rVV10": [-2.29, -2.58, -2.64, -2.7], "optB88-vdW": [-1.95, -2.24, -2.3, -2.36], "RPBE": [-1.98, -2.27, -2.34, -2.4]}, "agreement": "The functionals agree on the sign at 300 °C, where they differ by up to 0.34 eV, or 14% of its mean size."}, "H2": "none"}, "decomposition_in_the_gas": {"method": "Single points in Gaussian bases in our DFT code, on PBE0-D3(BJ) structures, for the single steps that a search with the learned potential OrbMol-v2 found likeliest. Saddles have transition-state theory's rates, and bonds that break without one a ceiling, from rejoining at every collision. The rates are for 10 Pa of the vapour in 100 Pa of N2, and are forward ones alone, so less is lost where the products rejoin. Surfaces, chains and routes of several steps aren't counted, and can be far faster. Against 5 measured rates of silanes' and aluminium alkyls' eliminations at high pressure, the rates were off by a mean factor of 18.1 in ωB97M-V, 19.8 in PBE0-D3(BJ) and 86.0 in r²SCAN-D4. As free-energy barriers, in ωB97M-V, 8 differences between them of over 0.2 eV (0.68 on average) were 29% off, and 100% had the right sign. So ωB97M-V missed our pass mark (tenfold, with differences under 50% off and 85% right in sign). No transition metal's rate was checked, nor the slowing at low pressure. These rates aren't in the simulation.", "Ru(acac)3": {"fastest_at_400_°C": "Ru(acac)3 → Ru(CH3C(O)CHCO)(acac)2 + CH3", "log10 of a ceiling on the calculated channels' forward rate per second at 200, 300 and 400 °C": {"ωB97M-V": [-11.2, -6.0, -2.2], "PBE0-D3(BJ)": [-10.8, -5.5, -1.7], "r²SCAN-D4": [-7.6, -3.1, 0.1], "ωB97M(2)": [-9.3, -4.5, -1.1]}}, "Al(CH3)3": {"fastest_at_400_°C": "Al(CH3)3 → Al(CH3)2 + CH3", "log10 of a ceiling on the calculated channels' forward rate per second at 200, 300 and 400 °C": {"ωB97M-V": [-21.6, -14.8, -9.9], "PBE0-D3(BJ)": [-18.9, -12.6, -8.1], "r²SCAN-D4": [-17.6, -11.4, -7.1], "ωB97M(2)": [-21.1, -14.3, -9.6], "CCSD(T)": [-20.3, -13.7, -9.0]}}, "H2": {"fastest_at_400_°C": "H2 → 2 H", "log10 of a ceiling on the calculated channels' forward rate per second at 200, 300 and 400 °C": {"ωB97M-V": [-39.8, -31.6, -25.8], "PBE0-D3(BJ)": [-38.0, -30.1, -24.5], "r²SCAN-D4": [-39.4, -31.3, -25.6], "ωB97M(2)": [-39.8, -31.6, -25.8], "CCSD(T)": [-40.2, -31.9, -26.1]}}}}, "simulated_growth": {"about": "Simulated every 25 °C. Growth is the metal's atoms a nm² in the last cycle, and counts from 0.15. It's unlimited, as in chemical vapour deposition, if it's over 30 or if a dose of the precursor by itself still deposits over a quarter as much after 200 to 1,900 s of it, on the shared steps, which lack any traps or routes that this cycle's add. That deposit may then still be changing, by tenfold or more. What one reactant deposits otherwise is named at about that share, and etching is a net loss of the metal. Such rates assume an endless supply of gas. Self-limited growth needn't be saturated, since the cycle may clear the residues that stop a reactant by itself. A window is where growth is self-limited, the metal's share of the deposit is within 9 at.% of the film's, the precursor doesn't go on depositing with its residues, and no foreign solid is named. One is named only if it's favoured at the end of every dose (in unlimited growth, of the precursor's), among the elements and the incomplete set of compounds, nearly all binary, that were calculated. The face also has to hold over one atom a nm² of each of its foreign elements, even if only in whole ligands, so a solid may be favoured within a window too. Of several, the one that gains most for each of its atoms is named, though another may be more stable. Wherever growth passed those tests as self-limited, up to five cycles were also run with the precursor's dose 100 times as long, and likewise with that of any co-reactant with Al or Zn. The precursor's part of a deposit is its metal, and that co-reactant's is all the rest. Unless that part was then under 4.5 atoms a nm², or under 7.5 times the usual growth, whole runs followed with the dose 10 and 100 times as long, and one that swings gives its mean. A rise from one length to the next is steep if each usual dose's length adds over 0.15 atoms a nm², and over a quarter of the usual growth. Growth doesn't count as self-limited where that part passes 45 atoms a nm² (80 for the precursor on a metal, with a co-reactant of Si or B, or with one of Al or Zn where the precursor alone deposits under 0.15) with or after a steep rise, even if it then levels off. Where the hundredfold dose gave under 45, but over 13.5 and over 22.5 times the usual growth, a dose 1,000 times as long was run too, which counts only if its own rise is steep. All those runs start from the clean face, which a longer dose can poison sooner, so a rise can be missed. The amounts are given up to 400 °C, and not for the further runs. All four functionals put every checked deposition from a halide, a carbonyl or RuO4 too far uphill, by about half of its enthalpy's mean size, so a lack of growth, or etching, may be false even where they agree.", "doubt": "As the precursor lands, a ligand already lets go of much of its hold on the metal, so its binding includes that, and its first barriers aren't those of the whole molecule. Whether a search finds such a form is partly chance, and can make similar precursors' binding differ by over 2 eV. The precursor's carbon has no sink in the model's main runs, so any that stays shuts the face, and limits the growth by assumption. A lack of deposition by the precursor alone, or a window's upper end, is therefore no sign that it's stable. In the other limit, if its carbon can also become graphite with no barrier, which may be too easy, the precursor alone first goes on depositing at 500 °C in rev-vdW-DF2. Only bare C atoms and chains become graphite, so any other fragments can jam the face, and delay that by over 100 K. In rev-vdW-DF2 at 350 to 400 °C a dose converts or removes nearly all of the main solid in the one layer within reach, so with a deeper reach it might go on. Whether rev-vdW-DF2 has a window rests on which adsorbates are assumed to crowd each other.", "rev-vdW-DF2": {"outcomes": {"50 to 125 °C": "no growth of RuAl, with solid Al2O3 favoured", "150 °C": "no growth of RuAl", "175 to 200 °C": "no growth of RuAl, with solid Al2O3 favoured", "225 °C": "no growth of RuAl", "250 to 275 °C": "no growth of RuAl, with solid Al4C3 favoured", "300 °C": "self-limited growth, off the film's composition, with solid Al4C3 favoured", "325 °C": "self-limited growth, with solid Al2O3 favoured", "350 to 375 °C": "self-limited growth, off the film's composition, with solid Al2O3 favoured; a dose converts or removes nearly all of the main solid within reach, so the amounts may depend on that assumed depth", "400 to 425 °C": "self-limited growth, off the film's composition; a dose converts or removes nearly all of the main solid within reach, so the amounts may depend on that assumed depth", "450 to 500 °C": "self-limited growth, off the film's composition", "525 °C": "growth, off the film's composition; the co-reactant by itself, from the clean face, goes on depositing its own metal", "550 to 650 °C": "growth, off the film's composition, with solid Al4C3 favoured; the co-reactant by itself, from the clean face, goes on depositing its own metal"}, "°C": [100, 150, 200, 250, 300, 350, 400], "Ru in a cycle": [0, 0, 0, 0, 0.45, 1.8, 2.3], "Al in a cycle": [0, 0, 0.05, 0.031, 2.4, 2.9, 4.7], "Ru from the precursor alone, with no sink for its carbon": [0, 0, 0, 0, 0.0058, 0, 0], "Ru from the precursor alone, if its residues can form solids, and its carbon graphite, with no barrier": [0, 0, 0.013, 0, 0, 0, 0], "still_changing_in_the_last_cycle": "100 to 125, 175 and 250 °C", "C left in broken ligands by its first dose": [8.7, 9.1, 12, 12, 12, 11, 17], "at_275_°C_where_the_cycles_give_no_growth": {"left_on_each_nm2": {"Al*": 14, "Al(CH3)*": 7.5, "CCCC*": 1.7, "CCCHCC*": 1.6}, "most_limiting_step": "CH3* + H* → CH4*, in the dose and purge of H2. Its barrier on the bare face is 0.79 eV. Made ten times faster both ways, it raises the growth a few cycles later from 0.0078 to 0.086, the most of 38 tried that pile up no residue. Over the last 20 of 200 more cycles the mean growth is 0.087 with that haste, and 0.0078 without."}}, "r²SCAN+rVV10": {"outcomes": {"50 to 150 °C": "no growth of RuAl, with solid Al2O3 favoured", "175 to 275 °C": "no growth of RuAl", "300 °C": "no growth of RuAl, with solid Al4C3 favoured", "325 to 350 °C": "self-limited growth, off the film's composition, with solid Al4C3 favoured", "375 to 400 °C": "self-limited growth, off the film's composition, with solid Al2O3 favoured; a dose converts or removes nearly all of the main solid within reach, so the amounts may depend on that assumed depth", "425 °C": "self-limited growth, off the film's composition, with solid Al2O3 favoured", "450 to 550 °C": "self-limited growth, off the film's composition", "575 °C": "growth, off the film's composition; the co-reactant by itself, from the clean face, goes on depositing its own metal", "600 to 650 °C": "growth, off the film's composition, with solid Al4C3 favoured; the co-reactant by itself, from the clean face, goes on depositing its own metal"}, "°C": [100, 150, 200, 250, 300, 350, 400], "Ru in a cycle": [0, 0, 0, 0, 0.0093, 0.65, 1.4], "Al in a cycle": [0, 0.02, 0, 0.019, 0.77, 3.0, 2.9], "Ru from the precursor alone, with no sink for its carbon": [0, 0.013, 0, 0, 0, 0, 0], "Ru from the precursor alone, if its residues can form solids, and its carbon graphite, with no barrier": [0, 0, 0, 0.0085, 0, 0, 0], "still_changing_in_the_last_cycle": "75 and 150 to 250 °C", "C left in broken ligands by its first dose": [10, 10, 12, 12, 12, 12, 10], "at_300_°C_where_the_cycles_give_no_growth": {"left_on_each_nm2": {"Al*": 14, "Al(CH3)*": 6.2, "CCCC*": 2.4, "CCCHCC*": 0.98}, "most_limiting_step": "CH3* + H* → CH4*, in the dose and purge of H2. Its barrier on the bare face is 0.97 eV. Made ten times faster both ways, it raises the growth a few cycles later from 0.0093 to 0.093, the most of 39 tried that pile up no residue. Over the last 20 of 200 more cycles the mean growth is 0.092 with that haste, and 0.0093 without."}}, "optB88-vdW": {"outcomes": {"50 to 100 °C": "no growth of RuAl, with solid Al2O3 favoured", "125 °C": "no growth of RuAl, with solid Al4C3 favoured", "150 °C": "no growth of RuAl", "175 °C": "no growth of RuAl, with solid Al2O3 favoured", "200 °C": "no growth of RuAl, with solid C favoured", "225 to 250 °C": "no growth of RuAl, with solid Al4C3 favoured", "275 °C": "the cycles deposit an excess of the co-reactant's metal, with solid Al4C3 favoured", "300 °C": "self-limited growth, off the film's composition, with solid Al4C3 favoured", "325 °C": "self-limited growth, with solid Al2O3 favoured", "350 °C": "self-limited growth, with solid Al2O3 favoured; a dose converts or removes nearly all of the main solid within reach, so the amounts may depend on that assumed depth", "375 °C": "self-limited growth, off the film's composition, with solid Al2O3 favoured; a dose converts or removes nearly all of the main solid within reach, so the amounts may depend on that assumed depth", "400 to 425 °C": "self-limited growth, off the film's composition, with solid C favoured; a dose converts or removes nearly all of the main solid within reach, so the amounts may depend on that assumed depth", "450 to 500 °C": "self-limited growth, off the film's composition, with solid C favoured", "525 °C": "self-limited growth, off the film's composition, with solid Al4C3 favoured", "550 to 650 °C": "growth, off the film's composition, with solid Al4C3 favoured; the co-reactant by itself, from the clean face, goes on depositing its own metal"}, "°C": [100, 150, 200, 250, 300, 350, 400], "Ru in a cycle": [0, 0, 0, 0.021, 0.53, 1.7, 2.2], "Al in a cycle": [0, 0.0051, 0.033, 0.096, 2.6, 2.2, 4.5], "Ru from the precursor alone, with no sink for its carbon": [0, 0.029, 0, 0, 0, 0, 0], "Ru from the precursor alone, if its residues can form solids, and its carbon graphite, with no barrier": [0, 0, 0.009, 0, 0.0073, 0, 0], "still_changing_in_the_last_cycle": "125, 175 and 250 °C", "C left in broken ligands by its first dose": [7.9, 8.3, 12, 12, 12, 10, 16], "at_250_°C_where_the_cycles_give_no_growth": {"left_on_each_nm2": {"Al*": 13, "Al(CH3)*": 7.7, "CCCC*": 2.8, "CCCHCC*": 0.94}}}, "RPBE": {"outcomes": {"50 °C": "no growth of RuAl, with solid C favoured", "75 to 100 °C": "no growth of RuAl", "125 °C": "no growth of RuAl, with solid C favoured", "150 to 175 °C": "no growth of RuAl, with solid Al4C3 favoured", "200 °C": "no growth of RuAl", "225 °C": "no growth of RuAl, with solid C favoured", "250 to 325 °C": "no growth of RuAl, with solid Al4C3 favoured", "350 °C": "the cycles deposit an excess of the co-reactant's metal, with solid Al4C3 favoured", "375 to 450 °C": "the cycles deposit an excess of the co-reactant's metal, with solid C favoured", "475 to 500 °C": "the cycles deposit an excess of the co-reactant's metal, with solid Al4C3 favoured", "525 to 650 °C": "the cycles deposit an excess of the co-reactant's metal, with solid Al4C3 favoured; the co-reactant by itself, from the clean face, goes on depositing its own metal"}, "°C": [100, 150, 200, 250, 300, 350, 400], "Ru in a cycle": [0, 0, 0, 0, 0, 0, 0], "Al in a cycle": [0, 0.22, 0, 0.44, 0.59, 1.1, 3.2], "Ru from the precursor alone, with no sink for its carbon": [0, 0, 0, 0, 0, 0, 0], "Ru from the precursor alone, if its residues can form solids, and its carbon graphite, with no barrier": [0, 0, 0, 0, 0, 0, 0], "still_changing_in_the_last_cycle": "125 to 150 and 225 °C", "C left in broken ligands by its first dose": [0, 0, 0, 0, 0, 0, 0], "at_325_°C_where_the_cycles_give_no_growth": {"left_on_each_nm2": {"Al*": 14, "Al(CH3)*": 6.8, "C*": 4.0, "AlH*": 0.092}}}, "rev-vdW-DF2, if every adsorbate crowds every other": {"50 to 125 °C": "no growth of RuAl, with solid Al2O3 favoured", "150 to 175 °C": "no growth of RuAl, with solid C favoured", "200 to 250 °C": "no growth of RuAl", "275 to 300 °C": "no growth of RuAl, with solid C favoured", "325 to 350 °C": "self-limited growth, with solid C favoured", "375 °C": "self-limited growth; a dose converts or removes nearly all of the main solid within reach, so the amounts may depend on that assumed depth", "400 °C": "self-limited growth, off the film's composition", "425 to 450 °C": "self-limited growth, off the film's composition, with solid C favoured", "475 to 525 °C": "self-limited growth, off the film's composition", "550 °C": "self-limited growth", "575 to 650 °C": "no growth of RuAl"}}, "one_simulated_cycle": {"about": "Cycle 100 of rev-vdW-DF2's simulation at 350 °C, on each nm². Only the largest amounts are given.", "doses": [{"dose": "Ru(acac)3", "gases_given_off_less_taken_up": {"H2(g)": 14, "CO(g)": 8.6, "Ru(acac)3(g)": -1.8, "CO2(g)": 0.044}, "left_after_its_purge": {"Al*": 7.7, "CCCC*": 3.5, "Al(acac)*": 2.2, "C*": 0.52, "CCC*": 0.12, "O*": 0.073}, "change_in_solids": {"RuAl(s)": 7.4, "Ru2Al3(s)": -2.4, "RuAl2(s)": -0.88}}, {"dose": "Al(CH3)3", "gases_given_off_less_taken_up": {"H2(g)": 8.7, "Al(CH3)3(g)": -2.9, "CHCCCH(g)": 1.1, "CH3(g)": 0.26, "C2H2(g)": 0.16, "CO(g)": 0.091, "Al(acac)(CH3)2(g)": 0.03}, "left_after_its_purge": {"Al*": 7.9, "CCCC*": 2.4, "Al(acac)*": 2.2, "CCCHCC*": 1.5, "Al(CH3)*": 1.3}, "change_in_solids": {"RuAl(s)": -2.6, "Ru2Al3(s)": 1.2, "RuAl2(s)": 0.18}}, {"dose": "H2", "gases_given_off_less_taken_up": {"H2(g)": -25, "CH4(g)": 14, "CO(g)": 2.2, "C2H4(g)": 2.1, "CH3CHCH2(g)": 0.78, "CO2(g)": 0.026}, "left_after_its_purge": {"Al*": 7.9, "C*": 3.4, "CO*": 0.89, "Al(acac)*": 0.56, "O*": 0.15}, "change_in_solids": {"RuAl(s)": -4.8, "Ru2Al3(s)": 1.9, "RuAl2(s)": 0.99}}]}, "simulated_window_up_to_400_°C": {"rev-vdW-DF2": "none", "r²SCAN+rVV10": "none", "optB88-vdW": "none", "RPBE": "none", "agreement": "No functional has one.", "rev-vdW-DF2, if every adsorbate crowds every other": "375 °C", "self-limited growth, without the window's other conditions": {"rev-vdW-DF2": "300 to 400 °C", "r²SCAN+rVV10": "325 to 400 °C", "optB88-vdW": "300 to 400 °C", "RPBE": "none"}}}